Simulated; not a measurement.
{"material": "Ti₂Ga₃ on Si(111)", "family": "metallic compounds on silicon and germanium", "design": {"semiconductor": "Si", "face": "(111)", "contact": "Ti2Ga3"}, "name": "Ti₂Ga₃ on Si(111)", "semiconductor": "Si", "semiconductor_face": "(111)", "contact": "Ti2Ga3", "contact_structure": "relaxed from COD 1522704", "contact_space_group": "P4/m", "spin": "none, so any magnetic order is left out", "terminating_element": null, "segregated_element": null, "method": "Periodic cells of alternating semiconductor and contact, each with two interfaces and its own orientation of the contact, which takes the strain. The learned potential PET-MAD chose each cell's endings and arrangement. Our DFT code then relaxed all but the semiconductor's middle in r²SCAN (PAW, 480 eV). A barrier joins r²SCAN's Fermi level to the bulk's HSE06 band edges through the electrostatic potential in that middle, with spin–orbit coupling in the valence edge. It and the interface energy are means of the cell's two interfaces. The interface energy is against the bulk semiconductor and the strained contact, whose strain energy is the learned potential's, at the chemical potentials given, and against the pure element for any added atoms. A relaxation has settled once its forces are under 0.12 eV/Å and the next step promises under 0.03 eV, or once they are under 0.35 eV/Å and two steps have gained under 0.03 eV.", "check_against_measurements": {"summary": "This method failed its comparison with measurements on such contacts. Against published barriers of 12 compound contacts on Si and Ge, half of them sputtered nitrides and most with one reading, it was 0.30 eV off (root mean square). The difference between two contacts was 0.36 eV off, which is worse than the 0.26 eV of predicting none, and had the right sign in only 7 of 18 pairs that differ by 0.2 eV or more. Three of the nitrides, including the worst miss, had an amorphous layer at the interface, which the calculation lacks, but it fails without them too. SiGe and interface energies are unchecked. So these values are this method's, and aren't known to be a real contact's.", "properties": {}}, "notes": ["every interface is clean and at 0 K; the search lets the outer 3 to 4 Å of each crystal mix, which for a reactive metal can take up most or all of the contact, as that may be only 11 Å thick", "the search is short and can miss the lowest arrangement, and the barriers have no image lowering or band bending", "the k-mesh is shifted to leave out the zone's centre, so states at a band's very edge aren't sampled; a negative barrier means that the Fermi level lies in the band, and its size is rough", "VASP supplied the band edges' small steps from the k-mesh to the true extrema, and the spin–orbit shift"], "caution": "Some of these results are doubtful; see the notes after them.", "electron_barrier_eV": 0.38, "hole_barrier_eV": 0.74, "hse06_band_gap_eV": 1.12, "interface_energy_J_per_m2": 0.56, "values_are": "means over the cells", "cells_without_a_result": 0, "barrier_standard_error_eV": 0.1, "barrier_standard_error_is": "from the 0.14 eV by which such a contact's cells usually scatter", "chemical_potentials_against_the_elements_eV": {"Si": 0.0, "Ti": -0.64, "Ga": -0.43}, "cells": [{"contact_face": "(100)", "contact_strains_percent": [6.8, -3.3], "area_angstrom2": 51.3, "formula": "Ga26Si65Ti22", "electron_barrier_eV": 0.36, "hole_barrier_eV": 0.76, "interface_energy_J_per_m2": 0.53, "rough_electron_barriers_at_the_semiconductors_upper_and_lower_faces_from_the_field_in_its_middle_eV": [0.46, 0.25], "k_mesh": [4, 4, 1], "largest_force_eV_per_angstrom": 0.08, "relaxation_settled": true, "thickest_mixed_layer_angstrom": 0.0, "contact_atoms": 48, "contact_atoms_over_3.6_angstrom_from_the_semiconductors": 32, "structure_from_the_learned_potential": {"lattice_angstrom": [[7.693, 0.0, 0.0], [-3.846, 6.662, 0.0], [3.838, -2.095, 39.925]], "species": ["Ga", "Ga", "Ti", "Ti", "Ga", "Ga", "Ti", "Ti", "Ga", "Ga", "Ti", "Ti", "Si", "Si", "Si", "Si", "Si", "Si", "Si", "Si", "Si", "Si", "Si", "Si", "Si", "Si", "Si", "Si", "Si", "Si", "Si", "Si", "Si", "Si", "Si", "Si", "Si", "Si", "Si", "Si", "Si", "Si", "Si", "Si", "Si", "Si", "Si", "Si", "Si", "Si", "Si", "Si", "Si", "Si", "Si", "Si", "Si", "Si", "Si", "Si", "Si", "Si", "Si", "Si", "Si", "Si", "Si", "Si", "Si", "Si", "Si", "Si", "Si", "Si", "Si", "Si", "Si", "Ti", "Ti", "Ti", "Ti", "Ga", "Ga", "Ti", "Ti", "Ga", "Ga", "Ga", "Ga", "Ga", "Ga", "Ti", "Ti", "Ga", "Ga", "Ti", "Ti", "Ga", "Ga", "Ti", "Ti", "Ga", "Ga", "Ti", "Ti", "Ga", "Ga", "Ga", "Ga", "Ga", "Ga", "Ti", "Ti"], "cartesian_positions_angstrom": [[3.856, 0.065, -16.186], [0.01, 0.059, -16.177], [5.798, 2.02, -15.798], [1.913, 2.021, -15.798], [3.857, 3.976, -15.184], [0.011, 4.087, -14.939], [-1.881, 6.059, -14.248], [1.902, 6.063, -14.248], [0.011, 1.484, -13.882], [3.856, 1.36, -13.861], [5.677, 3.303, -13.166], [2.034, 3.307, -13.165], [3.856, 5.124, -12.997], [-1.846, 5.609, -11.556], [1.866, 5.609, -11.554], [0.012, 2.182, -11.452], [3.858, 2.215, -11.44], [3.858, 6.617, -10.618], [-1.89, 3.394, -10.592], [1.91, 3.395, -10.59], [3.857, 0.029, -10.564], [3.853, 6.647, -8.261], [-1.912, 3.332, -8.24], [1.924, 3.332, -8.238], [0.006, 6.668, -8.227], [5.785, 1.102, -7.466], [1.921, 1.102, -7.465], [3.852, 4.44, -7.464], [0.005, 4.451, -7.458], [1.923, 1.11, -5.104], [0.0, 4.442, -5.104], [5.77, 1.11, -5.104], [3.846, 4.442, -5.104], [3.846, 2.221, -4.318], [1.923, 5.552, -4.318], [0.0, 2.221, -4.318], [-1.923, 5.552, -4.318], [3.846, 2.221, -1.963], [1.923, 5.552, -1.963], [0.0, 2.221, -1.963], [-1.923, 5.552, -1.963], [-1.923, 3.331, -1.178], [-3.846, 6.662, -1.178], [1.923, 3.331, -1.178], [0.0, 6.662, -1.178], [-1.923, 3.331, 1.178], [-3.846, 6.662, 1.178], [1.923, 3.331, 1.178], [0.0, 6.662, 1.178], [0.0, 4.442, 1.963], [1.923, 1.11, 1.963], [3.846, 4.442, 1.963], [5.77, 1.11, 1.963], [0.0, 4.442, 4.318], [1.923, 1.11, 4.318], [3.846, 4.442, 4.318], [5.77, 1.11, 4.318], [1.923, 5.552, 5.104], [3.846, 2.221, 5.104], [-1.923, 5.552, 5.104], [0.0, 2.221, 5.104], [-1.93, 5.53, 7.463], [1.917, 5.53, 7.463], [-0.006, 2.264, 7.463], [3.84, 2.264, 7.463], [-0.007, 0.027, 8.147], [3.84, 0.027, 8.147], [-1.93, 3.325, 8.331], [1.917, 3.325, 8.331], [3.84, 6.616, 10.456], [-0.006, 6.616, 10.456], [1.914, 2.977, 10.704], [5.76, 2.977, 10.704], [-0.01, 4.428, 11.36], [3.837, 4.428, 11.36], [-1.931, 6.668, 11.919], [1.915, 6.668, 11.92], [-0.005, 1.899, 12.232], [3.842, 1.899, 12.232], [-1.928, 4.13, 13.209], [1.918, 4.13, 13.209], [3.843, 5.983, 13.688], [-0.004, 5.983, 13.688], [5.766, 1.056, 14.321], [1.919, 1.056, 14.322], [3.842, 3.03, 14.794], [-0.004, 3.03, 14.794], [-1.921, 5.282, 15.599], [1.925, 5.282, 15.599], [3.843, 0.816, 16.235], [-0.003, 0.816, 16.235], [5.769, 2.846, 16.8], [1.921, 2.846, 16.8], [-0.002, 4.627, 17.553], [3.845, 4.626, 17.552], [1.922, 6.62, 17.879], [-1.925, 6.62, 17.879], [-0.0, 1.981, 18.676], [3.846, 1.984, 18.672], [-1.922, 3.996, 19.476], [1.921, 3.996, 19.476], [3.845, 6.003, 19.792], [-0.002, 6.001, 19.795], [5.758, 1.129, 20.547], [1.934, 1.129, 20.547], [-0.001, 3.16, 21.144], [3.846, 3.182, 21.143], [-1.906, 5.321, 21.776], [1.916, 5.321, 21.776], [-0.0, 0.753, 22.392], [3.846, 0.816, 22.453], [5.765, 2.846, 23.004], [1.931, 2.846, 23.003]]}, "structure_relaxed_in_r2scan": {"lattice_angstrom": [[7.693, 0.0, 0.0], [-3.846, 6.662, 0.0], [3.829, -2.137, 39.926]], "species": ["Ga", "Ga", "Ti", "Ti", "Ga", "Ga", "Ti", "Ti", "Ga", "Ga", "Ti", "Ti", "Si", "Si", "Si", "Si", "Si", "Si", "Si", "Si", "Si", "Si", "Si", "Si", "Si", "Si", "Si", "Si", "Si", "Si", "Si", "Si", "Si", "Si", "Si", "Si", "Si", "Si", "Si", "Si", "Si", "Si", "Si", "Si", "Si", "Si", "Si", "Si", "Si", "Si", "Si", "Si", "Si", "Si", "Si", "Si", "Si", "Si", "Si", "Si", "Si", "Si", "Si", "Si", "Si", "Si", "Si", "Si", "Si", "Si", "Si", "Si", "Si", "Si", "Si", "Si", "Si", "Ti", "Ti", "Ti", "Ti", "Ga", "Ga", "Ti", "Ti", "Ga", "Ga", "Ga", "Ga", "Ga", "Ga", "Ti", "Ti", "Ga", "Ga", "Ti", "Ti", "Ga", "Ga", "Ti", "Ti", "Ga", "Ga", "Ti", "Ti", "Ga", "Ga", "Ga", "Ga", "Ga", "Ga", "Ti", "Ti"], "cartesian_positions_angstrom": [[3.858, 0.061, -16.188], [0.015, 0.019, -16.194], [5.799, 1.986, -15.81], [1.904, 1.984, -15.812], [3.855, 3.985, -15.206], [0.02, 4.059, -14.963], [-1.852, 6.038, -14.24], [1.888, 6.045, -14.262], [0.009, 1.507, -13.91], [3.857, 1.337, -13.847], [5.66, 3.306, -13.176], [2.045, 3.307, -13.185], [3.854, 5.099, -13.037], [-1.854, 5.613, -11.565], [1.883, 5.607, -11.559], [0.017, 2.188, -11.463], [3.852, 2.248, -11.46], [3.861, 6.617, -10.601], [-1.884, 3.407, -10.582], [1.898, 3.4, -10.576], [3.858, 0.053, -10.604], [3.852, 6.654, -8.252], [-1.917, 3.326, -8.235], [1.925, 3.325, -8.23], [0.007, 6.665, -8.254], [5.776, 1.1, -7.462], [1.925, 1.098, -7.461], [3.849, 4.444, -7.461], [0.002, 4.452, -7.463], [1.923, 1.11, -5.104], [0.0, 4.442, -5.104], [5.77, 1.11, -5.104], [3.846, 4.442, -5.104], [3.846, 2.221, -4.318], [1.923, 5.552, -4.318], [0.0, 2.221, -4.318], [-1.923, 5.552, -4.318], [3.846, 2.221, -1.963], [1.923, 5.552, -1.963], [0.0, 2.221, -1.963], [-1.923, 5.552, -1.963], [-1.923, 3.331, -1.178], [-3.846, 6.662, -1.178], [1.923, 3.331, -1.178], [0.0, 6.662, -1.178], [-1.923, 3.331, 1.178], [-3.846, 6.662, 1.178], [1.923, 3.331, 1.178], [0.0, 6.662, 1.178], [0.0, 4.442, 1.963], [1.923, 1.11, 1.963], [3.846, 4.442, 1.963], [5.77, 1.11, 1.963], [0.0, 4.442, 4.318], [1.923, 1.11, 4.318], [3.846, 4.442, 4.318], [5.77, 1.11, 4.318], [1.923, 5.552, 5.104], [3.846, 2.221, 5.104], [-1.923, 5.552, 5.104], [0.0, 2.221, 5.104], [-1.922, 5.537, 7.463], [1.924, 5.536, 7.463], [-0.001, 2.272, 7.463], [3.845, 2.272, 7.463], [-0.001, 0.035, 8.145], [3.845, 0.035, 8.145], [-1.924, 3.333, 8.34], [1.923, 3.333, 8.341], [3.84, 6.616, 10.453], [-0.006, 6.617, 10.454], [1.942, 2.926, 10.698], [5.787, 2.925, 10.696], [0.002, 4.447, 11.374], [3.85, 4.448, 11.376], [-1.927, 6.651, 11.954], [1.92, 6.65, 11.954], [0.018, 1.932, 12.237], [3.868, 1.932, 12.241], [-1.94, 4.168, 13.211], [1.906, 4.168, 13.212], [3.835, 6.008, 13.743], [-0.011, 6.006, 13.743], [5.759, 1.099, 14.33], [1.914, 1.1, 14.332], [3.83, 3.073, 14.787], [-0.018, 3.07, 14.782], [-1.934, 5.277, 15.611], [1.915, 5.275, 15.612], [3.839, 0.82, 16.231], [-0.011, 0.819, 16.226], [5.762, 2.831, 16.795], [1.908, 2.829, 16.795], [-0.005, 4.619, 17.546], [3.841, 4.615, 17.546], [1.907, 6.617, 17.879], [-1.94, 6.616, 17.877], [-0.009, 1.972, 18.681], [3.837, 1.977, 18.682], [-1.918, 3.992, 19.473], [1.915, 3.985, 19.468], [3.84, 5.979, 19.795], [-0.008, 5.985, 19.799], [5.766, 1.099, 20.549], [1.924, 1.099, 20.547], [-0.005, 3.118, 21.135], [3.833, 3.154, 21.119], [-1.9, 5.291, 21.772], [1.899, 5.288, 21.775], [0.0, 0.704, 22.402], [3.838, 0.797, 22.464], [5.724, 2.81, 22.973], [1.943, 2.81, 22.992]]}}, {"contact_face": "(100)", "contact_strains_percent": [6.8, -3.3], "area_angstrom2": 51.3, "formula": "Ga24Si66Ti23", "electron_barrier_eV": 0.4, "hole_barrier_eV": 0.72, "interface_energy_J_per_m2": 0.6, "rough_electron_barriers_at_the_semiconductors_upper_and_lower_faces_from_the_field_in_its_middle_eV": [0.47, 0.33], "k_mesh": [4, 4, 1], "largest_force_eV_per_angstrom": 0.056, "relaxation_settled": true, "thickest_mixed_layer_angstrom": 1.6, "contact_atoms": 47, "contact_atoms_over_3.6_angstrom_from_the_semiconductors": 26, "structure_from_the_learned_potential": {"lattice_angstrom": [[7.693, 0.0, 0.0], [-3.846, 6.662, 0.0], [0.413, 2.464, 39.388]], "species": ["Ga", "Ga", "Ti", "Ti", "Ga", "Ga", "Ga", "Ga", "Ti", "Ti", "Ti", "Ti", "Si", "Si", "Ti", "Ti", "Si", "Si", "Si", "Si", "Si", "Si", "Si", "Si", "Si", "Si", "Si", "Si", "Si", "Si", "Si", "Si", "Si", "Si", "Si", "Si", "Si", "Si", "Si", "Si", "Si", "Si", "Si", "Si", "Si", "Si", "Si", "Si", "Si", "Si", "Si", "Si", "Si", "Si", "Si", "Si", "Si", "Si", "Si", "Si", "Si", "Si", "Si", "Si", "Si", "Si", "Si", "Si", "Si", "Si", "Si", "Si", "Si", "Si", "Si", "Si", "Si", "Si", "Ti", "Ti", "Ti", "Si", "Si", "Ti", "Ti", "Ga", "Ga", "Ga", "Ga", "Ga", "Ga", "Ti", "Ti", "Ga", "Ga", "Ti", "Ti", "Ga", "Ga", "Ti", "Ti", "Ga", "Ga", "Ti", "Ti", "Ga", "Ga", "Ga", "Ga", "Ga", "Ga", "Ti", "Ti"], "cartesian_positions_angstrom": [[2.982, 3.944, -16.64], [4.904, 0.613, -16.638], [5.727, 3.306, -16.442], [3.803, 6.637, -16.442], [-1.204, 5.971, -15.64], [0.719, 2.64, -15.641], [4.332, 4.72, -14.616], [6.255, 1.389, -14.615], [3.594, 2.074, -14.412], [1.671, 5.405, -14.412], [0.855, 0.492, -13.44], [-1.069, 3.823, -13.44], [-0.465, 6.391, -13.344], [1.458, 3.06, -13.344], [3.549, 4.267, -12.18], [5.472, 0.936, -12.18], [2.958, 1.703, -11.842], [1.035, 5.034, -11.842], [-0.014, 2.217, -11.449], [-1.937, 5.548, -11.449], [3.573, 6.503, -10.742], [5.496, 3.172, -10.743], [1.854, 3.284, -10.428], [-0.069, 6.615, -10.427], [-1.916, 3.334, -8.348], [-3.84, 6.665, -8.348], [1.947, 3.343, -8.127], [0.025, 6.674, -8.127], [3.892, 4.467, -7.477], [5.815, 1.136, -7.476], [1.906, 1.098, -7.455], [-0.018, 4.43, -7.455], [1.923, 1.11, -5.104], [0.0, 4.442, -5.104], [5.77, 1.11, -5.104], [3.846, 4.442, -5.104], [3.846, 2.221, -4.318], [1.923, 5.552, -4.318], [0.0, 2.221, -4.318], [-1.923, 5.552, -4.318], [3.846, 2.221, -1.963], [1.923, 5.552, -1.963], [0.0, 2.221, -1.963], [-1.923, 5.552, -1.963], [-1.923, 3.331, -1.178], [-3.846, 6.662, -1.178], [1.923, 3.331, -1.178], [0.0, 6.662, -1.178], [-1.923, 3.331, 1.178], [-3.846, 6.662, 1.178], [1.923, 3.331, 1.178], [0.0, 6.662, 1.178], [0.0, 4.442, 1.963], [1.923, 1.11, 1.963], [3.846, 4.442, 1.963], [5.77, 1.11, 1.963], [0.0, 4.442, 4.318], [1.923, 1.11, 4.318], [3.846, 4.442, 4.318], [5.77, 1.11, 4.318], [1.923, 5.552, 5.104], [3.846, 2.221, 5.104], [-1.923, 5.552, 5.104], [0.0, 2.221, 5.104], [3.849, 2.226, 7.406], [1.923, 5.555, 7.478], [0.023, 2.239, 7.501], [-1.898, 5.567, 7.5], [-0.002, 0.001, 8.223], [5.741, 3.318, 8.214], [1.97, 3.333, 8.318], [3.87, 0.045, 8.317], [3.346, 6.376, 10.482], [5.202, 3.01, 10.488], [2.571, 2.883, 10.622], [3.784, 0.793, 10.621], [-1.665, 5.494, 10.881], [0.074, 2.482, 10.881], [1.0, 5.022, 11.165], [5.938, 1.178, 12.196], [3.984, 4.558, 12.198], [-1.123, 3.797, 12.605], [0.772, 0.453, 12.561], [-0.688, 6.312, 13.182], [1.276, 2.914, 13.184], [1.976, 5.586, 13.712], [4.045, 2.338, 13.779], [-2.758, 5.121, 14.566], [-0.794, 1.716, 14.565], [2.058, 1.192, 15.137], [0.075, 4.489, 15.138], [4.754, 0.503, 15.683], [2.811, 3.871, 15.682], [3.403, 6.411, 16.484], [5.32, 3.076, 16.441], [-1.589, 5.764, 16.804], [0.347, 2.409, 16.803], [1.124, 5.096, 17.577], [3.057, 1.771, 17.575], [5.749, 1.112, 18.382], [3.833, 4.431, 18.383], [-1.17, 3.772, 18.71], [0.756, 0.443, 18.722], [-0.575, 6.332, 19.452], [1.346, 3.005, 19.452], [2.156, 5.692, 20.035], [4.077, 2.36, 20.04], [-0.812, 1.763, 20.697], [-2.734, 5.093, 20.697], [0.105, 4.508, 21.292], [2.027, 1.176, 21.293], [4.764, 0.535, 21.908], [2.841, 3.866, 21.908]]}, "structure_relaxed_in_r2scan": {"lattice_angstrom": [[7.693, 0.0, 0.0], [-3.846, 6.662, 0.0], [0.376, 2.434, 39.347]], "species": ["Ga", "Ga", "Ti", "Ti", "Ga", "Ga", "Ga", "Ga", "Ti", "Ti", "Ti", "Ti", "Si", "Si", "Ti", "Ti", "Si", "Si", "Si", "Si", "Si", "Si", "Si", "Si", "Si", "Si", "Si", "Si", "Si", "Si", "Si", "Si", "Si", "Si", "Si", "Si", "Si", "Si", "Si", "Si", "Si", "Si", "Si", "Si", "Si", "Si", "Si", "Si", "Si", "Si", "Si", "Si", "Si", "Si", "Si", "Si", "Si", "Si", "Si", "Si", "Si", "Si", "Si", "Si", "Si", "Si", "Si", "Si", "Si", "Si", "Si", "Si", "Si", "Si", "Si", "Si", "Si", "Si", "Ti", "Ti", "Ti", "Si", "Si", "Ti", "Ti", "Ga", "Ga", "Ga", "Ga", "Ga", "Ga", "Ti", "Ti", "Ga", "Ga", "Ti", "Ti", "Ga", "Ga", "Ti", "Ti", "Ga", "Ga", "Ti", "Ti", "Ga", "Ga", "Ga", "Ga", "Ga", "Ga", "Ti", "Ti"], "cartesian_positions_angstrom": [[3.016, 3.966, -16.644], [4.939, 0.631, -16.644], [5.73, 3.301, -16.388], [3.809, 6.632, -16.391], [-1.192, 5.978, -15.581], [0.729, 2.648, -15.581], [4.314, 4.707, -14.571], [6.236, 1.374, -14.571], [3.562, 2.065, -14.427], [1.641, 5.391, -14.43], [0.84, 0.467, -13.408], [-1.082, 3.8, -13.414], [-0.449, 6.388, -13.308], [1.473, 3.058, -13.307], [3.52, 4.254, -12.161], [5.441, 0.927, -12.161], [2.924, 1.686, -11.846], [1.007, 5.02, -11.845], [-0.025, 2.194, -11.492], [-1.95, 5.526, -11.492], [3.522, 6.48, -10.753], [5.449, 3.152, -10.753], [1.804, 3.26, -10.425], [-0.118, 6.591, -10.426], [-1.906, 3.334, -8.37], [-3.83, 6.665, -8.371], [1.951, 3.348, -8.122], [0.028, 6.679, -8.122], [3.904, 4.468, -7.481], [5.827, 1.137, -7.481], [1.906, 1.103, -7.452], [-0.016, 4.435, -7.452], [1.923, 1.11, -5.104], [0.0, 4.442, -5.104], [5.77, 1.11, -5.104], [3.846, 4.442, -5.104], [3.846, 2.221, -4.318], [1.923, 5.552, -4.318], [0.0, 2.221, -4.318], [-1.923, 5.552, -4.318], [3.846, 2.221, -1.963], [1.923, 5.552, -1.963], [0.0, 2.221, -1.963], [-1.923, 5.552, -1.963], [-1.923, 3.331, -1.178], [-3.846, 6.662, -1.178], [1.923, 3.331, -1.178], [0.0, 6.662, -1.178], [-1.923, 3.331, 1.178], [-3.846, 6.662, 1.178], [1.923, 3.331, 1.178], [0.0, 6.662, 1.178], [0.0, 4.442, 1.963], [1.923, 1.11, 1.963], [3.846, 4.442, 1.963], [5.77, 1.11, 1.963], [0.0, 4.442, 4.318], [1.923, 1.11, 4.318], [3.846, 4.442, 4.318], [5.77, 1.11, 4.318], [1.923, 5.552, 5.104], [3.846, 2.221, 5.104], [-1.923, 5.552, 5.104], [0.0, 2.221, 5.104], [3.867, 2.23, 7.407], [1.907, 5.56, 7.475], [0.032, 2.26, 7.493], [-1.89, 5.57, 7.508], [-0.009, 0.014, 8.166], [5.748, 3.328, 8.242], [1.99, 3.34, 8.329], [3.863, 0.066, 8.365], [3.5, 6.476, 10.446], [5.221, 3.007, 10.526], [2.662, 2.962, 10.664], [3.875, 0.858, 10.693], [-1.663, 5.511, 10.848], [0.103, 2.424, 10.903], [0.967, 5.03, 11.088], [5.997, 1.15, 12.234], [4.013, 4.642, 12.209], [-1.115, 3.801, 12.636], [0.817, 0.484, 12.677], [-0.67, 6.307, 13.156], [1.265, 2.948, 13.167], [1.974, 5.584, 13.697], [4.025, 2.332, 13.709], [-2.738, 5.123, 14.583], [-0.777, 1.724, 14.59], [2.071, 1.204, 15.128], [0.092, 4.508, 15.136], [4.771, 0.522, 15.672], [2.836, 3.872, 15.669], [3.403, 6.409, 16.473], [5.324, 3.08, 16.443], [-1.572, 5.76, 16.809], [0.36, 2.418, 16.81], [1.133, 5.096, 17.574], [3.064, 1.769, 17.575], [5.75, 1.115, 18.38], [3.835, 4.433, 18.374], [-1.162, 3.772, 18.701], [0.76, 0.438, 18.707], [-0.591, 6.323, 19.455], [1.328, 2.987, 19.45], [2.132, 5.666, 20.023], [4.053, 2.338, 20.029], [-0.819, 1.752, 20.684], [-2.742, 5.077, 20.684], [0.08, 4.487, 21.289], [2.004, 1.154, 21.294], [4.784, 0.531, 21.912], [2.856, 3.864, 21.914]]}}], "notes_on_the_results": {"notes": ["the chemical potentials given are in the middle of the range that the two crystals allow; the search could add or remove atoms at those, as if from a reservoir, and the interface energy includes what that gained; had the two crystals been their only source, with pure elements left over, the same cells would give about 1.1 J/m², or less if those elements reacted in turn", "in 1 of its 2 cells the two crystals have mixed, so the interface isn't abrupt: the barrier there is that of the mixed layer found, and not of the contact's own crystal and face, and the interface energy includes the heat of that reaction, as far as this thin cell and short search let it go"]}, "run_times": ["structure search with the learned potential PET-MAD, 4 runs (96 to 113 atoms): 503 to 750 s each on 16 vCPUs (AMD EPYC, Intel Xeon).", "r²SCAN relaxation in our DFT code, 2 runs (113 atoms): 57 to 75 s each on 16 vCPUs (AMD EPYC).", "r²SCAN single point in our DFT code (113 atoms): 237 s on 16 vCPUs (AMD EPYC).", "r²SCAN single point in our DFT code (113 atoms): 64 s on 16 vCPUs (AMD EPYC)."]}